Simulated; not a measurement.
{"formula": "Pt2Sn3", "space_group": "P6_3/mmc", "property": "dilute substitutional solute", "of": {"solute": "Co"}, "method": {"name": "r²SCAN supercell, relaxed in a fixed cell and corrected for its strain", "program": "dft", "known_error": "In pure non-magnetic metals, plain r²SCAN missed 22 measured heats of solution by 0.13 eV on average and up to 0.5, 32 changes of volume by 0.6 Å³ and up to 3.8, with transition metals' the worst, and 18 bindings with a vacancy by 0.07 eV and up to 0.2, and all three heats at saturation were 0.3 to 0.7 eV too high; no compound was checked."}, "notes": ["One atom of Co took the place of one of Pt or Sn in a supercell of 70 atoms that repeats every 11.6 Å, and the atoms were relaxed in the fixed cell. Each of three unlike sites was calculated.", "An element's sites are numbered in the order in which the structure lists them.", "The values leave out spin–orbit coupling."], "caution": "Some of these results are doubtful; see the notes after them.", "values": {"replaces": "Pt", "heat_of_solution_from_its_element_eV": 0.39, "chemical_potential_of_the_replaced_atom_for_that_heat_from_its_element_eV": -1.17, "heat_of_solution_at_saturation_eV": 0.39, "change_of_volume_Å3_per_solute_atom": -8.4, "solute_moment_μB": 0.6}, "structure": {"cell": {"a": 4.37, "c": 13.058}, "sites": [["Pt", "4f", "1/3", "2/3", 0.1429], ["Sn", "2b", 0, 0, 0.25], ["Sn", "4f", "1/3", "2/3", 0.5711]], "relaxed_in": "r²SCAN", "starting_structure": "a measured one from the Crystallography Open Database"}, "ground_state": {"method": "r²SCAN", "program": "dft", "energy_above_hull_meV_per_atom": 0, "magnetic_order": "none"}, "notes_on_the_results": {"notes": ["Those differ slightly, which adds to the error of any difference between the runs, and can by itself fail a check.", "Its heat of solution on Pt is 0.39 eV, counted from ferromagnetic fcc Co (space group Fm-3m, lower in r²SCAN than its usual form). That is for the growth of the host that favours the solute most, with a chemical potential, counted from the element at 0 K, of −1.17 eV for Pt, in equilibrium with solid PtSn₂ from the Materials Project. The heat would be 1.09 eV on Sn2 and 1.56 eV on Sn1, in the growth that favours each. So those differences needn't be site preferences. The Co prefers the site of Pt to that of Sn2 by 0.75 eV where the host is grown poorest in Pt, and the site of Pt to that of Sn2 by 0.61 eV where it is poorest in Sn. None of the compounds of Co that were calculated would form first in that growth, so the heat at saturation is the same. The higher the heat at saturation, the less dissolves. r²SCAN puts the magnetic metal Co too low in energy beside many of its compounds, so a heat that is counted from it may be some tenths of an eV too high, above all where the solute loses its moment.", "With the Co on Pt, relaxing moves the nearest atoms: 7 Sn by 0.09 Å inwards on average; 1 Pt by 0.10 Å inwards. The Co ends 0.02 Å off the site, and as nearest neighbours has 7 Sn at 2.59 to 2.81 Å and 1 Pt at 2.67 Å. By the cell's stress and the host's bulk modulus, each atom of Co would shrink the crystal by 8.4 Å³, or 39% of a mean atom's volume. For the fixed cell's strain, 0.01 eV has been taken off its energy there. The Co has a moment of 0.55 μB. A real solute's may fluctuate or be screened, which this calculation can't show, and its size and heat depend on it. The cell has a net moment of 0.40 μB, along the solute's.", "On Sn2 the Co would change the volume by −10.3 Å³, has a moment of 2.06 μB, and has 4 Pt at 2.67 to 2.84 Å and 3 Sn at 2.86 to 2.89 Å. On Sn1 it would change the volume by −7.6 Å³, has a moment of 2.21 μB, and has 6 Pt at 2.86 to 2.93 Å and 6 Sn at 3.31 to 3.38 Å.", "No site between the atoms was calculated. Each cell was relaxed again after the Co had been pushed 0.3 Å off its place, so that no symmetry could hold it. That lowered the cell's energy by 0.08 eV for the lone Co on Sn2 and 0.24 eV for the lone Co on Sn1, and the results above are for those forms. A lower form may still have been missed. Zero-point motion and the entropy of vibrations are left out."]}, "run_times": {"this_property": ["Choice of a supercell: 2 s on 16 vCPUs (AMD EPYC).", "r²SCAN single point, 3 runs (10 atoms, 875 k-points): 24 to 25 s each on 4 vCPUs (AMD EPYC), summing to 74 s.", "r²SCAN single point, 5 runs (70 atoms, spin-polarised): from 2.8 min to 11 min (both of those: 18 k-points) on 16 vCPUs (AMD EPYC), summing to 44 min.", "r²SCAN single point, 2 runs (70 atoms, 5×5×5 k-mesh, spin-polarised): 35 to 52 min each on 32 vCPUs (Intel Xeon).", "r²SCAN relaxation in a fixed cell, 12 runs (70 atoms, 18 k-points): from 55 s (4 steps) to 7.9 min (spin-polarised, 5 steps) on 16 vCPUs (AMD EPYC), summing to 39 min.", "r²SCAN single point, 3 runs (70 atoms, spin-polarised): from 9.5 min (18 k-points) to 54 min (5×5×5 k-mesh) on 16 vCPUs (AMD EPYC), summing to 78 min.", "r²SCAN single point (70 atoms, 5×5×5 k-mesh, spin-polarised): 32 min on 32 vCPUs (AMD EPYC).", "r²SCAN relaxation in a fixed cell, 2 runs (70 atoms, 18 k-points, spin-polarised, 4 steps): 17 to 31 min each on 16 vCPUs (AMD EPYC).", "Together these used 119 vCPU-hours.", "Its runs, timed or not, include those on the perfect crystal, but not any shared ones behind its elements' energies and its competing phases."]}}